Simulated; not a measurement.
{"property": "formation energy and charge levels of a defect in a 2D semiconductor or insulator", "host": "monolayer MoSi₂N₄ (MoSi₂N₄ type (α₁))", "formula": "MoSi2N4", "defect": "a vacancy on an outer site of N beside a vacancy on an outer site of N in the same plane of atoms", "symbol": "v_N–v_N", "series": ["Atoms on an outer site of N, beside a vacancy on an outer site of N in the same plane of atoms, in monolayer MoSi₂N₄, with what is put in changing", "Monolayers with a vacancy on the site of an anion beside a vacancy on the site of an anion in the same plane of atoms, with the host changing"], "method": "Plane-wave PAW DFT in our DFT code, on a free-standing monolayer that repeats only in its plane, with no symmetry and no vibrations. r²SCAN+rVV10 made 73 rough relaxations in a cell of 112 sites at one k-point, from different sites, remade bonds, random moves and net spins, and from the lowest neutral shapes among 120 relaxations in a learned potential. The search had no starts from the learned potential PET-MAD. In 3,051 other cases its starts gave a neutral form over 0.1 eV (4% of a typical gap) below the other first starts' in 1.0%, and such a form of another defect in 2.4%. That test covered only neutral states. r²SCAN+rVV10 relaxed the lowest few at each charge in the main cell of 252 sites at Γ, and HSE06, which has no dispersion here, relaxed the lowest few of those, and each charge's shape at the next. r²SCAN+rVV10 also tried HSE06's lowest. rev-vdW-DF2 relaxed only r²SCAN+rVV10's lowest, or failing that HSE06's. Each of these three functionals has its own lattice, which is held. Forces were brought under 0.025 eV/Å. The charges from −2 to +2 were tried. The screened hybrid is a single point on HSE06's structure. It is r²SCAN with a share of exact exchange that follows the sheet's calculated screening, from 10% at short range to 100% at long range. Spin–orbit coupling is only in the values that name it, which are single points with any moment along the normal. Each listed charge's lowest state in the main cell was tested by our DFT code's search for lower electronic states. A charged cell is corrected to a lone defect by our own form of the dielectric-slab correction (after Komsa and others, Phys. Rev. X 4, 031044), with r²SCAN+rVV10's static polarisabilities and the far atoms' potentials.", "lab_check_and_known_error": "This kind missed its lab check for levels, sites and ionisation energies, and passed it for the type of doping. The levels were measured by tunnelling in Mo and W dichalcogenides on substrates, while these sheets are free, and are themselves uncertain by 0.1 to 0.35 eV. With spin–orbit shifts added, HSE06's one-electron levels missed 21 measured depths by 0.30 eV on average (14% of the gap, against a mark of 10%), mostly by being shallower, and ordered 87% of clearly different pairs rightly. Its charge transition levels missed 12 by 0.29 eV (15%), the screened hybrid's by 0.27 (14%), and both ordered only 55% rightly. HSE06 had the measured type of doping in 24 of 26 cases, and the site, shape or spin in 10 of 14, some of them measured on thicker crystals, and two hosts' ionisation energies missed by 3% on average. Before doubtful measurements were set aside those were 25 of 29, 10 of 15 and, for three hosts, 6%. No formation energy was checked against a measurement. In r²SCAN+rVV10, and mostly in Mo and W dichalcogenides, a cell about twice as large moved formation energies and levels by 0.02 eV on average (under 1% of the mean energy or gap), though a shallow carrier's can move by 0.2. In that functional VASP repeated 49 formation energies to 0.02 eV on average (0.7% of their mean size), and 99 levels to under 0.01 eV (0.3% of the gap). In 59 cases from across this kind, a search with three times the starts found an HSE06 state that was over 0.1 eV lower (4% of a typical gap) at 10 of 195 charges, by up to 0.85 eV, though at none in a Mo or W dichalcogenide.", "definitions": "A defect counts as named while its guests stay near their sites and no other atom leaves its own by most of a bond. Other defects of the same atoms, such as swaps, weren't searched in full. Charge transition levels are thermodynamic, between the lowest shapes and spins found at each charge, and include the weakly screened energy of charging a sheet in vacuum. Of the band gaps, only the screened hybrid's and G₀W₀'s have that energy too, so a level just beyond another method's edge (a negative depth) can be inside a free sheet's gap. The screened hybrid's depths can be a few tenths of an eV too large, as its gap is mostly wider than G₀W₀'s and lacks spin–orbit coupling. A substrate or a dielectric would narrow the gap, and make donors and acceptors shallower. A carrier spreads over the cell if its mean weight on the outer half of the atoms is over 60% of that on all. A charge that is only such a carrier isn't counted, and a method that doesn't hold a charge has no value for its levels. A defect that is positive at mid-gap acts as a donor, and one that is negative as an acceptor, while a neutral one may still be a deep trap. There two charges are given where a level lies within 0.1 eV, and a neutral defect's spread carrier counts as given up. The screening length is 2π times the in-plane polarisability. One-electron levels are Kohn–Sham eigenvalues above that method's valence band, aligned by the far atoms with no charge correction. They're among the ten bands on either side of the last filled one, less those that spread over the cell. Without spin or spin–orbit coupling each holds two electrons. HSE06's solid reservoirs have r²SCAN+rVV10's cells, which are scaled to its own minimum unless they hold layers, chains or molecules. In a limit that is rich in one of the host's elements, the monolayer sets the other's, and no further compound is considered. A method in which the monolayer is unstable against its elements has no such limits. Heights count from the bent sheet, and nearest atoms are in Å from the defect's middle, with z along the normal. Moments are Hirshfeld's. A small v is a vacancy.", "notes": ["In HSE06 the level to the charge +2 lies well inside the valence band, and isn't listed.", "In HSE06 the level to the charge -2 lies well inside the conduction band, and isn't listed.", "In the screened hybrid the charge +1 is stable over less than 0.15 eV, which is within the method's error."], "host_values": {"lattice_constants_Å": {"HSE06": [2.883], "r²SCAN+rVV10": [2.89], "rev-vdW-DF2": [2.903]}, "bonds_in_HSE06_Å": {"Si–N": [1.73, 1.74], "Mo–N": [2.07]}, "band_gap_eV": {"HSE06": 2.28, "screened hybrid": 2.85, "r²SCAN+rVV10": 1.9, "rev-vdW-DF2": 1.77, "r²SCAN+rVV10 with spin–orbit coupling": 1.9, "G₀W₀ from r²SCAN, on HSE06's structure": 2.65}, "valence_band_from_the_vacuum_eV": {"HSE06": -5.79, "screened hybrid": -6.03, "r²SCAN+rVV10": -5.47, "rev-vdW-DF2": -5.58, "r²SCAN+rVV10 with spin–orbit coupling": -5.47}, "static_screening_length_in_r²SCAN+rVV10_Å": 49.4, "formation_energy_eV_per_formula_unit": {"HSE06": -7.01, "r²SCAN+rVV10": -7.9, "rev-vdW-DF2": -7.17}}, "formation_energy_when_neutral_eV": {"from N₂ gas": {"HSE06": 8.98, "r²SCAN+rVV10": 9.52, "rev-vdW-DF2": 8.55}}, "energy_to_part_it_into_its_two_neutral_defects_eV": {"HSE06": 2.02, "r²SCAN+rVV10": 1.86, "rev-vdW-DF2": 1.93}, "charge_with_the_Fermi_level_at_mid_gap": {"HSE06": "0", "screened hybrid": "0", "r²SCAN+rVV10": "0", "rev-vdW-DF2": "0"}, "charges_stable_within_the_gap": {"HSE06": [0, -1], "screened hybrid": [1, 0, -1]}, "charge_transition_levels": [{"transition": "(+1/0)", "caution": "Some of these results are doubtful; see the notes after them.", "from_the_vacuum_eV": {"HSE06": -6.08, "screened hybrid": -5.98, "r²SCAN+rVV10": -5.94, "r²SCAN+rVV10 with spin–orbit coupling": -5.93}, "above_the_valence_band_eV": {"HSE06": -0.28, "screened hybrid": 0.05, "r²SCAN+rVV10": -0.46, "r²SCAN+rVV10 with spin–orbit coupling": -0.46}, "below_the_conduction_band_eV": {"HSE06": 2.57, "screened hybrid": 2.8, "r²SCAN+rVV10": 2.37, "r²SCAN+rVV10 with spin–orbit coupling": 2.36}, "notes_on_the_results": {"caution": ["At the charge +1 the carrier is lower when spread over the cell in HSE06, where a higher state that holds it is counted."]}}, {"transition": "(0/-1)", "from_the_vacuum_eV": {"HSE06": -3.84, "screened hybrid": -3.88, "r²SCAN+rVV10": -3.92, "rev-vdW-DF2": -4.13, "r²SCAN+rVV10 with spin–orbit coupling": -3.92}, "above_the_valence_band_eV": {"HSE06": 1.96, "screened hybrid": 2.15, "r²SCAN+rVV10": 1.55, "rev-vdW-DF2": 1.45, "r²SCAN+rVV10 with spin–orbit coupling": 1.55}, "below_the_conduction_band_eV": {"HSE06": 0.32, "screened hybrid": 0.7, "r²SCAN+rVV10": 0.35, "rev-vdW-DF2": 0.32, "r²SCAN+rVV10 with spin–orbit coupling": 0.35}}], "agreement_of_the_methods": "HSE06, r²SCAN+rVV10 and rev-vdW-DF2 agree on the sign of the formation energy from the elements, and span 0.97 eV, or 10% of the largest. HSE06, screened hybrid, r²SCAN+rVV10 and rev-vdW-DF2 agree on its charge at mid-gap. From the vacuum, the 3 functionals' (+1/0) levels span 0.14 eV, or 6% of HSE06's gap. From the vacuum, the 4 functionals' (0/-1) levels span 0.29 eV, or 13% of HSE06's gap.", "states": [{"charge": 1, "method": "HSE06", "net_spin_μB": 1, "structure": "A site of N is empty, and around it Si–Si is 2.71, 2.81 and 2.95 Å, against 2.88 Å in the perfect sheet. A site of N is empty, and around it Si–Si is 2.70, 2.83 and 2.92 Å, against 2.88 Å in the perfect sheet. The two sites are 2.89 Å apart, in one plane of atoms.", "largest_moments_μB": ["Si 0.17", "Si 0.17", "Si 0.16", "Si 0.06", "Si 0.06"], "one_electron_levels_in_the_gap_eV": {"HSE06": ["2.00: up, empty, 64% on Si, 28% on N, 8% on Mo", "2.07: up, empty, 61% on Si, 30% on N, 10% on Mo", "0.78: down, empty, 65% on Si, 27% on N, 8% on Mo", "2.09: down, empty, 64% on Si, 27% on N, 9% on Mo", "2.20: down, empty, 58% on Si, 31% on N, 11% on Mo"], "r²SCAN+rVV10 with spin–orbit coupling": ["0.36: empty", "1.44: empty", "1.49: empty", "1.55: empty", "1.62: empty"]}, "charge_correction_eV": 1.14, "nearest_atoms": ["Si 2.09 -0.45 2.93", "Si 0.67 2.03 2.93", "Si -0.62 -0.34 2.89", "Si 0.78 -2.93 2.91", "Si -2.16 2.14 2.91", "N 2.12 -0.44 1.21", "N 0.68 2.05 1.21", "N -2.07 -1.19 3.44", "N 0.72 -2.89 1.20", "N -2.14 2.07 1.20", "N -0.70 -0.41 1.19", "N 2.11 1.22 3.47", "N 0.69 3.70 3.45", "N -0.68 -3.71 3.45", "N 3.56 -1.25 3.45", "N -3.56 1.27 3.45", "N -2.17 3.77 3.46", "N 2.19 -3.76 3.46"]}, {"charge": 0, "method": "HSE06", "net_spin_μB": 0, "structure": "A site of N is empty, and around it Si–Si is 2.35, 2.45 and 3.10 Å, against 2.88 Å in the perfect sheet. A site of N is empty, and around it Si–Si is 2.59, 3.10 and 3.40 Å, against 2.88 Å in the perfect sheet. The two sites are 2.89 Å apart, in one plane of atoms. Of the host's atoms, these have drawn together: Si–Si from 2.88 to 2.35 Å and Si–Si from 2.88 to 2.45 Å.", "one_electron_levels_in_the_gap_eV": {"HSE06": ["2.13: empty, 63% on Si, 28% on N, 9% on Mo"], "r²SCAN+rVV10 with spin–orbit coupling": ["1.53 (×2): empty"]}, "nearest_atoms": ["Si -0.35 -0.83 2.90", "Si 0.58 2.13 2.96", "Si -2.01 2.14 2.95", "Si 2.03 -0.24 2.95", "Si 0.59 -2.99 2.89", "N -2.01 -1.27 3.48", "N 3.46 -1.18 3.46", "N -3.47 1.27 3.47", "N -0.66 -0.46 1.22", "N 2.11 -0.42 1.23", "N -2.12 2.08 1.23", "N 0.70 2.07 1.22", "N 2.09 -3.73 3.44", "N 2.11 1.39 3.49", "N 0.71 -2.96 1.16", "N -2.15 3.80 3.47", "N 0.70 3.80 3.46", "N -0.77 -3.87 3.46"], "next_states_found": [{"higher_by_eV": {"HSE06": 0.29}, "net_spin_μB": 0, "structure": "A site of N is empty, and around it Si–Si is 2.61, 2.64 and 2.93 Å, against 2.88 Å in the perfect sheet. A site of N is empty, and around it Si–Si is 2.58, 2.68 and 2.89 Å, against 2.88 Å in the perfect sheet. The two sites are 2.89 Å apart, in one plane of atoms."}]}, {"charge": -1, "method": "HSE06", "net_spin_μB": 1, "structure": "A site of N is empty, and around it Si–Si is 2.37, 2.51 and 2.92 Å, against 2.88 Å in the perfect sheet. A site of N is empty, and around it Si–Si is 2.55, 2.90 and 3.29 Å, against 2.88 Å in the perfect sheet. The two sites are 2.89 Å apart, in one plane of atoms. Of the host's atoms, these have drawn together: Si–Si from 2.88 to 2.37 Å and Si–Si from 2.88 to 2.51 Å.", "largest_moments_μB": ["Si 0.26", "Si 0.22", "Si 0.08", "N 0.07"], "one_electron_levels_in_the_gap_eV": {"HSE06": ["1.09: up, filled, 65% on Si, 29% on N, 6% on Mo", "0.15: down, filled, 57% on Si, 29% on N, 14% on Mo"], "r²SCAN+rVV10 with spin–orbit coupling": ["0.17: filled", "0.93: filled"]}, "charge_correction_eV": 1.08, "nearest_atoms": ["Si -0.41 -0.73 2.99", "Si 0.54 2.01 2.99", "Si -2.01 2.15 2.96", "Si 2.07 -0.35 2.98", "Si 0.60 -2.87 2.93", "N -0.67 -0.46 1.24", "N 0.69 2.05 1.24", "N -3.49 1.27 3.47", "N -2.14 2.08 1.23", "N 2.15 -0.41 1.22", "N 2.10 -3.71 3.45", "N 0.71 -2.93 1.19", "N -2.11 -1.27 3.49", "N 2.12 1.32 3.49", "N 3.58 -1.20 3.47", "N 0.70 3.74 3.47", "N -2.17 3.81 3.48", "N -0.76 -3.84 3.47"]}], "lowest_neutral_shapes_of_the_search": [{"method": "r²SCAN+rVV10, roughly, in the small cell", "above_the_lowest_eV": 0.0, "net_spin_μB": 0, "structure": "A site of N is empty, and around it Si–Si is 2.38, 2.48 and 3.08 Å, against 2.89 Å in the perfect sheet. A site of N is empty, and around it Si–Si is 2.60, 3.05 and 3.38 Å, against 2.89 Å in the perfect sheet. The two sites are 2.89 Å apart, in one plane of atoms. Of the host's atoms, these have drawn together: Si–Si from 2.89 to 2.38 Å and Si–Si from 2.89 to 2.48 Å."}, {"method": "r²SCAN+rVV10, roughly, in the small cell", "above_the_lowest_eV": 0.11, "net_spin_μB": 0, "structure": "A site of N is empty, and around it Si–Si is 2.62, 2.70 and 2.89 Å, against 2.89 Å in the perfect sheet. A site of N is empty, and around it Si–Si is 2.63, 2.67 and 2.92 Å, against 2.89 Å in the perfect sheet. The two sites are 2.89 Å apart, in one plane of atoms."}], "run_times": ["r²SCAN+rVV10 single point in our DFT code (112 atoms): 21 s on 4 vCPUs (AMD EPYC).", "r²SCAN+rVV10 rough relaxations of the search, up to eight in turn, in our DFT code, 17 runs (110 atoms): 51 to 2,125 s each on 4 vCPUs (AMD EPYC 9755).", "relaxations with a learned potential, and not DFT (110 atoms): 9 s on one shared H100.", "r²SCAN+rVV10 single point in our DFT code, 6 runs (250 to 252 atoms): 46 to 216 s each on 16 vCPUs (AMD EPYC, AMD EPYC 9755).", "r²SCAN+rVV10 relaxation in our DFT code, 7 runs (250 atoms): 144 to 376 s each on 16 vCPUs (AMD EPYC 9755).", "HSE06 single point in our DFT code (252 atoms): 15 s on one H200.", "HSE06 relaxation in our DFT code, 8 runs (250 atoms): 14 to 21 s each on one H100.", "HSE06 search for a lower electronic state in our DFT code, 5 runs (250 atoms): 46 to 68 s each on one H100.", "screened hybrid single point in our DFT code (252 atoms): 31 s on one H200.", "screened hybrid single point with a search for a lower electronic state in our DFT code, 5 runs (250 atoms): 52 to 125 s each on one H100.", "rev-vdW-DF2 single point in our DFT code (252 atoms): 52 s on 16 vCPUs (AMD EPYC).", "rev-vdW-DF2 relaxation with a search for a lower electronic state in our DFT code, 5 runs (250 atoms): 151 to 673 s each on 16 vCPUs (AMD EPYC 9755).", "r²SCAN+rVV10 search for a lower electronic state in our DFT code, 4 runs (250 atoms): 498 to 835 s each on 16 vCPUs (AMD EPYC 9755).", "r²SCAN+rVV10 spin–orbit single point in our DFT code (252 atoms): 25 s on one H200.", "r²SCAN+rVV10 spin–orbit single point with a search for a lower electronic state in our DFT code, 4 runs (250 atoms): 24 to 64 s each on one H100."]}